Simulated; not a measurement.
{"formula": "Mg8Pt2In", "space_group": "C2/m", "property": "orbital make-up of the electronic states", "method": {"name": "r²SCAN, with Löwdin's projections of the states", "program": "our DFT code", "known_error": "In our tests on 61 crystals, our DFT code and VASP agreed within 0.05 eV on a centre and 1 point on a share nine times in ten, but another choice of orbitals often changes a share by 10 to 60% of itself, and typically moves a centre by 0.1 eV, or by 0.3 for an early metal's d and 0.7 for a metal's p."}, "notes": ["Our DFT code projects the states on free atoms' orbitals, made orthogonal by Löwdin's method, and our own script averages over energy, so counts and shares are approximate.", "A shell's centre is the mean energy of the middle 80% of its filled states, over all its element's atoms, and its marks are the means around their 10% and 90% points. Its count includes its share of the bonds, so a formally empty shell has one too.", "Energies are from the Fermi level, and states are counted down to −12 eV, or −17 for In 5s and In 5p. A shell may have gaps between its marks, so its centre is a mean and needn't be a level. Weight in a distant band can pull a mark far out, and the centre too.", "Densities of states are of both spins, and are converged to about 5%, except beside narrow peaks and in dips. Those at the Fermi level are averaged over about 0.1 eV, so beside a steep edge they take in its tail.", "These states are calculated without spin–orbit coupling, which would split In 5p and Pt 5d."], "caution": "Some of these results are doubtful; see the notes after them.", "values": {"filled_shells": {"Pt 5d": {"electrons_per_atom": 9.6, "centre_eV": -3.58, "lower_mark_eV": -4.2, "upper_mark_eV": -2.7}, "In 5s": {"electrons_per_atom": 1.7, "centre_eV": -5.58, "lower_mark_eV": -7.5, "upper_mark_eV": -2.2}, "In 5p": {"electrons_per_atom": 3.7, "centre_eV": -2.24, "lower_mark_eV": -4.7, "upper_mark_eV": -0.5}}, "states_at_the_fermi_level_per_eV_per_atom": 0.32, "mean_states_per_eV_per_atom_in_ranges_from_the_fermi_level": {"−1.5 to 0 eV": 0.34, "−0.3 to 0 eV": 0.33, "0 to 0.3 eV": 0.33, "0 to 1.5 eV": 0.37}, "shares_at_the_fermi_level_percent": {"In 5p": 17, "Pt 5d": 5, "In 5s": 2, "the rest": 76}, "states_at_the_fermi_level_per_eV_per_atom_of_its_element": {"Pt 5d": 0.091, "In 5s": 0.06, "In 5p": 0.6}}, "structure": {"cell": {"a": 8.112, "b": 11.967, "c": 4.951, "beta": 103.53}, "sites": [["Mg", "4g", 0, 0.2516, 0], ["Mg", "4i", 0.384, 0, 0.1995], ["Mg", "8j", 0.1931, 0.1332, 0.5748], ["Pt", "4h", 0, 0.3185, 0.5], ["In", "2a", 0, 0, 0]], "relaxed_in": "r²SCAN", "starting_structure": "a calculated one from the Alexandria database"}, "ground_state": {"method": "r²SCAN", "program": "our DFT code", "energy_above_hull_meV_per_atom": 53, "magnetic_order": "none"}, "notes_on_the_results": {"notes": ["Within 1.5 eV of the Fermi level the density of states, per eV and atom and averaged over about 0.1 eV, is highest (0.43) at +0.90 eV. Within 1.5 eV of the Fermi level it is lowest (0.30) at −0.45 eV.", "The rest of the states lies in shells that aren't named, such as most elements' outer s, or in no orbital, as between the atoms. At the Fermi level it is so large that the named shells are a poor description. Most metals' empty p shells aren't projected on, so their neighbours' counts and shares take in part of that weight."]}, "run_times": {"this_property": ["Our DFT code, r²SCAN single point with density of states (11 atoms, 288 k-points, 1,400-point k-mesh for the density of states): 41 s on 16 vCPUs (AMD EPYC)."]}}